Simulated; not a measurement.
{"formula": "Y2Ge5", "space_group": "Pmmn", "property": "vacancy", "of": {"defect": "Ge vacancy", "site": ["Ge", "2b", 0.25, 0.75, 0.0038], "charge": 0}, "method": {"name": "r²SCAN supercell, relaxed in a fixed cell", "program": "dft", "known_error": "In 25 pure metals the vacancy's energy was 0.3 eV from the measured one on average and up to 1.1 eV off; no alloy or metallic compound was checked, and of magnetic compounds only two oxides, whose O vacancies were 0.3 and 0.9 eV too high."}, "notes": ["It is in a supercell of 84 atoms that repeats every 8.9 Å.", "Its cell was run without spin, so no moment was looked for.", "An element's sites are numbered in the order in which the structure lists them."], "caution": "Some of these results are doubtful; see the notes after them.", "values": {"formation_energy_with_its_atom_put_in_its_element_eV": 0.97, "the_same_with_no_atom_moved_eV": 1.27, "element_as": "Ge (space group Fd-3m)", "change_of_net_moment_muB": null}, "structure": {"origin_choice": 2, "cell": {"a": 3.897, "b": 4.011, "c": 18.832}, "sites": [["Y", "2a", 0.25, 0.25, 0.1255], ["Y", "2b", 0.25, 0.75, 0.6865], ["Ge", "2a", 0.25, 0.25, 0.4356], ["Ge", "2a", 0.25, 0.25, 0.5667], ["Ge", "2a", 0.25, 0.25, 0.8232], ["Ge", "2b", 0.25, 0.75, 0.0038], ["Ge", "2b", 0.25, 0.75, 0.2611]], "relaxed_in": "r²SCAN", "starting_structure": "a calculated one, made by putting other elements into a structure from the Materials Project or the Crystallography Open Database and relaxing it with the learned potential PET-OMat"}, "ground_state": {"method": "r²SCAN", "program": "dft", "energy_above_hull_meV_per_atom": 38, "magnetic_order": "none"}, "notes_on_the_results": {"notes": ["Of the sites that DFT relaxed, the cheapest is Ge4.", "Relaxing moves the nearest atoms: 4 Ge by between 0.72 Å inwards and 0.17 Å outwards; 4 Y by 0.02 Å outwards on average. That counts only the distance from the site, and the whole move is up to 1.86 Å. The distances that shorten by 0.4 Å or more, to under 3.6 Å, are 1 Ge–Ge from 3.90 to 2.54 Å, 2 Ge–Y from 4.95 to 3.36 Å and 1 Ge–Ge from 3.80 to 2.66 Å.", "A learned potential (PET-OMat) gave DFT its first guesses. It also pushed the atoms around this vacancy to look for other minima, and the lowest that it reached in that way led DFT to the form that counts. Such a search can miss a still lower one. Also relaxed: Ge4 from its first guess, 0.12 eV higher (its largest move is Ge's 0.17 Å); Ge1 from its first guess, 0.45 eV higher (its largest move is Ge's 0.19 Å); Ge3, 0.47 eV higher (its largest move is Ge's 0.20 Å); Ge1 from a pushed guess, 0.55 eV higher; Ge2 from a pushed guess, 0.59 eV higher; Ge2 from its first guess, 0.62 eV higher; Ge5, 0.66 eV higher. Part of that comparison is only on the relaxation's coarser k-points.", "The crystal lies above a mixture that has elemental Ge, so Ge's chemical potential in it may be above the element's, which would raise the energy by as much."]}, "run_times": {"this_property": ["The learned potential PET-OMat, relaxations of a supercell with a vacancy (83 atoms, 5 defect positions): 56 s on 16 vCPUs (Intel Xeon).", "r²SCAN relaxation in a fixed cell, 11 runs (12 k-points): from 59 s (83 atoms, 5 steps) to 8.0 min (83 atoms, 10 steps) on 16 vCPUs, summing to 39 min.", "r²SCAN single point, 8 runs: from 32 s (83 atoms, 12 k-points) to 11 min (83 atoms, 96 k-points) on 16 vCPUs, summing to 26 min.", "r²SCAN single point (14 atoms, 72 k-points): 15 s on 4 vCPUs (AMD EPYC 9R45).", "Together these used 18 vCPU-hours.", "Its runs, timed or not, include those on the perfect crystal, but not any shared ones behind its element's energy."]}}